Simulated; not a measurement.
{"formula": "ErB2C2", "space_group": "P4/mbm", "property": "electric field gradients and quadrupole couplings", "method": {"name": "r²SCAN", "program": "our DFT code", "known_error": "In our tests on 74 crystals, 83 quadrupole couplings of various elements lay typically 10% from the measured ones, and within 25% four times in five, though small ones can be far off."}, "notes": ["The gradients are for atoms at rest. Vzz is the tensor's principal value of largest size. A coupling is the size of eQVzz/h, for the isotope's tabulated quadrupole moment Q (Stone, IAEA, INDC(NDS)-0833, 2021).", "In our tests on five metals of lanthanides with 4f in the core, each relaxed in both codes, our DFT code's and VASP's gradients at atoms other than the lanthanide and Pt differed by up to a quarter, and small ones and their asymmetries by more.", "Any hyperfine field from the 4f moments of Er is left out.", "The remaining notes are on the crystal's structure and ground state.", "Er is calculated as trivalent, with its 4f electrons held in the core, so their moment and levels are left out. Its PAW file is pslibrary's, regenerated with an added f projector that was set by agreement with VASP."], "caution": "Some of these results are doubtful; see the notes after them.", "structure": {"cell": {"a": 5.317, "c": 3.503}, "sites": [["Er", "2a", 0, 0, 0], ["B", "4h", 0.136, 0.636, 0.5], ["C", "4h", 0.3375, 0.8375, 0.5]], "relaxed_in": "r²SCAN", "starting_structure": "a measured one from the Crystallography Open Database"}, "values": {"sites": {"Er": {"Vzz_1e21_V_per_m2": null}, "B": {"Vzz_1e21_V_per_m2": 1.41, "asymmetry": 0.25, "Vzz_axis": "along c", "isotope": "11B", "quadrupole_coupling_size_MHz": 1.38, "highest_NQR_line_MHz": 0.698}, "C": {"Vzz_1e21_V_per_m2": 1.79, "asymmetry": 0.2}}}, "ground_state": {"method": "r²SCAN", "program": "our DFT code", "energy_above_hull_meV_per_atom": 0, "magnetic_order_without_4f_moments": "none"}, "notes_on_the_results": {"notes": ["In 10²¹ V/m², Vzz comes out as +3.29 (asymmetry 0.00) at Er. That isn't given as a value, since the 4f electrons are frozen as a round shell, which leaves out their own gradient.", "By Löwdin's projections, B's p orbital along the axis of Vzz holds 0.76 electrons, and the two across it 0.80 each on average. These counts move charge from anions to cations, so they compare only between sites with like neighbours, and to about 0.03 electron. In our tests an imbalance of under 0.2 electron followed the gradient poorly.", "At C, a coarser mesh of k-points may change the gradient by up to a quarter, or by 0.04 × 10²¹ V/m² where it is small."]}, "run_times": {"this_property": ["Our DFT code, r²SCAN single point with electric field gradients (10 atoms, 3,872 k-points): 8 s on 16 vCPUs (AMD EPYC).", "Our DFT code, r²SCAN single point with electric field gradients (10 atoms, 1,944 k-points): 16 s on 4 vCPUs (AMD EPYC).", "Our DFT code, r²SCAN single point (10 atoms, 882 k-points): 11 s on 4 vCPUs (AMD EPYC).", "Together these used 3.9 vCPU-minutes."]}}